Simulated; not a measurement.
{"material": "amorphous Si₀.₉Hf₀.₁O₂ on 3C-SiC", "family": "amorphous insulators on silicon, germanium and other cubic channels", "design": {"channel": "3C-SiC", "host": "Si", "guest": "Hf", "share": 0.1, "nitrogen": 0}, "what": "one cell of amorphous Si₀.₉Hf₀.₁O₂", "formula": "Hf4O76Si34", "method": "Quenched from the melt with the learned potential PET-MAD, which also gave the vibrations, and relaxed with its cell in r²SCAN (our DFT code). The gap with vibrations is from one snapshot, so its difference from the gap at rest is noisy. A gap is at Γ. It passes over one filled level for every 20 anions, and up to as many empty ones that are spread over fewer than ten atoms. The optical permittivity is from r²SCAN in VASP.", "check_against_measurements": {"summary": "This method failed its check, against internal photoemission from one group on 12 channels and photoemission from seven groups on silicon. Between channels, a change in the insulator's conduction edge over the channel's valence edge was 0.68 eV off (root mean square), where 0.5 was allowed and predicting no change gives 0.70. A change of insulator was 0.69 eV off for electrons, against 0.64, and 0.87 for holes, against 0.92. Without silica, both were about twice as far off as predicting no change. Against internal photoemission, the conduction edges of insulators other than silica lay 0.5 eV too low on silicon, on average, and 0.5 eV too high on germanium. Barriers for holes were 0.7 eV too high on average, and Al₂O₃'s and HfO₂'s on silicon 0.9 to 2.3 eV too high. Nine of the alloy channels weren't compared, SiGe among them. The channel's gap, which the barrier for electrons subtracts, is unchecked, as are the density, the permittivity and the bonds.", "properties": {}}, "caveats": ["By our own rule, a cell is partly crystallised if its cations' strongest Bragg peak is over half a perfect crystal's. Glassy ones have 0.15 to 0.4 of it, and some lie between.", "The hybrid's gaps of these glasses can miss those of real films by about 2 eV either way. Silica's is 9.9 eV against a measured 8.9 (Afanas'ev and Stesmans, 2000)."], "quench_ps": 13.8, "partly_crystallised": false, "density_g_cm3": 2.808, "optical_permittivity_zz": 2.258, "gap_ev": {"r2scan": 5.839, "hse06": 6.954, "dielectric_dependent_pbe0": 9.696, "dielectric_dependent_pbe0_with_vibrations": 9.362}, "cations": {"Hf": {"anions_around": 4.75, "median_bond_angstrom": 1.959}, "Si": {"anions_around": 4.0, "median_bond_angstrom": 1.623}}, "largest_force_left_ev_angstrom": 0.022, "structure_from_learned_potential": {"lattice_angstrom": [[11.974, 0.0, 0.0], [0.0, 11.974, 0.0], [0.0, 0.0, 11.974]], "sites_fractional": [["O", 0.7672, 0.8287, 0.2223], ["Hf", 0.0031, 0.0476, 0.0357], ["O", 0.386, 0.9831, 0.0887], ["O", 0.1368, 0.1952, 0.6027], ["Si", 0.5218, 0.0848, 0.8663], ["O", 0.579, 0.8724, 0.1299], ["O", 0.568, 0.6662, 0.5787], ["O", 0.5954, 0.685, 0.2349], ["Si", 0.2722, 0.7335, 0.2107], ["O", 0.9623, 0.3839, 0.2018], ["O", 0.9874, 0.8734, 0.2558], ["Si", 0.4027, 0.3872, 0.2171], ["O", 0.3059, 0.3309, 0.5512], ["Si", 0.2683, 0.8608, 0.6092], ["O", 0.0457, 0.9993, 0.6582], ["O", 0.3847, 0.7967, 0.5816], ["Si", 0.9697, 0.7951, 0.9042], ["Si", 0.2816, 0.4071, 0.012], ["O", 0.1702, 0.1044, 0.7994], ["Si", 0.4888, 0.5275, 0.9531], ["O", 0.9655, 0.1833, 0.7396], ["O", 0.101, 0.4829, 0.3352], ["O", 0.2799, 0.1587, 0.4249], ["O", 0.547, 0.1939, 0.9438], ["O", 0.2242, 0.6378, 0.5319], ["Si", 0.0212, 0.371, 0.3255], ["O", 0.7235, 0.538, 0.8951], ["O", 0.793, 0.2962, 0.8277], ["Si", 0.8882, 0.7258, 0.5263], ["O", 0.3904, 0.087, 0.8329], ["O", 0.5436, 0.5633, 0.0683], ["Si", 0.8637, 0.8465, 0.312], ["O", 0.1104, 0.5439, 0.7743], ["O", 0.7729, 0.7203, 0.5963], ["O", 0.3749, 0.3229, 0.3296], ["O", 0.1034, 0.2614, 0.3293], ["O", 0.4917, 0.2388, 0.4888], ["Si", 0.6939, 0.6105, 0.5802], ["Si", 0.1756, 0.1427, 0.3392], ["O", 0.7724, 0.4687, 0.2714], ["O", 0.1979, 0.3458, 0.7512], ["Si", 0.2105, 0.7908, 0.8323], ["Si", 0.9421, 0.9136, 0.6685], ["O", 0.1709, 0.6448, 0.1873], ["Hf", 0.6737, 0.0175, 0.6288], ["Si", 0.078, 0.1223, 0.6996], ["O", 0.1855, 0.7954, 0.6983], ["O", 0.3015, 0.731, 0.3429], ["O", 0.9443, 0.1764, 0.9521], ["O", 0.715, 0.7088, 0.0471], ["O", 0.5987, 0.0792, 0.7586], ["Si", 0.4809, 0.2964, 0.9944], ["O", 0.9917, 0.3712, 0.843], ["O", 0.5084, 0.6132, 0.8533], ["Si", 0.4892, 0.9096, 0.0375], ["Si", 0.9203, 0.2562, 0.8452], ["O", 0.539, 0.4022, 0.9183], ["O", 0.9527, 0.6017, 0.2297], ["O", 0.9591, 0.8339, 0.562], ["Si", 0.3656, 0.2619, 0.4502], ["Si", 0.4461, 0.7339, 0.8526], ["O", 0.2597, 0.9132, 0.8658], ["Si", 0.5152, 0.7863, 0.6167], ["Si", 0.9787, 0.0049, 0.3009], ["O", 0.0884, 0.6996, 0.3771], ["O", 0.3143, 0.7053, 0.8405], ["O", 0.2861, 0.4032, 0.1473], ["O", 0.2007, 0.856, 0.4927], ["O", 0.9119, 0.3845, 0.4122], ["O", 0.2953, 0.983, 0.6616], ["O", 0.3485, 0.2964, 0.9664], ["O", 0.0798, 0.0528, 0.3766], ["Si", 0.6663, 0.772, 0.1562], ["Si", 0.4937, 0.613, 0.1839], ["O", 0.7422, 0.547, 0.4689], ["O", 0.9481, 0.9019, 0.985], ["O", 0.958, 0.6153, 0.5557], ["O", 0.8949, 0.6866, 0.9316], ["O", 0.6886, 0.3417, 0.4429], ["Si", 0.0778, 0.6057, 0.2795], ["O", 0.5543, 0.9835, 0.9469], ["Si", 0.618, 0.2683, 0.5351], ["Hf", 0.681, 0.4099, 0.7894], ["O", 0.3565, 0.5117, 0.9706], ["Si", 0.7903, 0.614, 0.9819], ["O", 0.857, 0.7438, 0.3965], ["Si", 0.8792, 0.4924, 0.1904], ["O", 0.4549, 0.798, 0.9698], ["O", 0.1641, 0.0231, 0.0437], ["O", 0.4559, 0.5057, 0.2561], ["O", 0.1036, 0.4112, 0.5672], ["Si", 0.1153, 0.4219, 0.8311], ["O", 0.2382, 0.0851, 0.2308], ["O", 0.9458, 0.8363, 0.7784], ["Si", 0.2796, 0.0245, 0.7913], ["O", 0.2363, 0.8592, 0.1754], ["O", 0.8252, 0.978, 0.6667], ["O", 0.839, 0.5202, 0.0676], ["O", 0.4893, 0.3246, 0.1276], ["Si", 0.2571, 0.9882, 0.1354], ["O", 0.6791, 0.1478, 0.5363], ["O", 0.8611, 0.9749, 0.3676], ["Hf", 0.1005, 0.5666, 0.6109], ["O", 0.161, 0.4185, 0.9588], ["O", 0.9651, 0.0818, 0.1905], ["Si", 0.7802, 0.4333, 0.4034], ["O", 0.5072, 0.8009, 0.7535], ["O", 0.7092, 0.5236, 0.679], ["O", 0.3863, 0.6904, 0.1536], ["Si", 0.1883, 0.3195, 0.617], ["O", 0.5862, 0.8908, 0.5715], ["O", 0.103, 0.7612, 0.9064], ["Si", 0.2059, 0.7319, 0.4374], ["O", 0.6128, 0.3238, 0.6582]]}, "structure_after_r2scan": {"lattice_angstrom": [[11.783, 0.188, 0.242], [0.188, 11.827, -0.238], [0.242, -0.238, 12.254]], "sites_fractional": [["O", 0.7562, 0.8375, 0.2348], ["Hf", 0.9951, 0.0545, 0.0345], ["O", 0.3827, 0.9745, 0.0716], ["O", 0.1443, 0.1873, 0.6121], ["Si", 0.521, 0.0771, 0.8694], ["O", 0.5776, 0.8737, 0.1223], ["O", 0.5719, 0.6584, 0.5755], ["O", 0.5901, 0.6909, 0.2361], ["Si", 0.2674, 0.7401, 0.2108], ["O", 0.9737, 0.3844, 0.1953], ["O", 0.9821, 0.8723, 0.2509], ["Si", 0.3915, 0.3938, 0.2185], ["O", 0.3053, 0.328, 0.5527], ["Si", 0.2676, 0.8559, 0.6126], ["O", 0.0479, 0.9943, 0.6708], ["O", 0.387, 0.7894, 0.581], ["Si", 0.968, 0.7945, 0.9026], ["Si", 0.2765, 0.4159, 0.0175], ["O", 0.1665, 0.1036, 0.8087], ["Si", 0.4936, 0.5226, 0.9599], ["O", 0.966, 0.1894, 0.7454], ["O", 0.1029, 0.4876, 0.331], ["O", 0.2848, 0.1591, 0.4151], ["O", 0.5419, 0.1793, 0.958], ["O", 0.219, 0.6335, 0.5213], ["Si", 0.0281, 0.3735, 0.3162], ["O", 0.7285, 0.5381, 0.8986], ["O", 0.7876, 0.3037, 0.8277], ["Si", 0.8905, 0.729, 0.5228], ["O", 0.3885, 0.0827, 0.8387], ["O", 0.5511, 0.5647, 0.0685], ["Si", 0.8585, 0.8532, 0.3154], ["O", 0.1029, 0.5492, 0.7731], ["O", 0.7743, 0.7227, 0.5966], ["O", 0.3677, 0.3339, 0.3311], ["O", 0.112, 0.2632, 0.3211], ["O", 0.4957, 0.2457, 0.477], ["Si", 0.7023, 0.6083, 0.5809], ["Si", 0.1827, 0.1426, 0.3305], ["O", 0.7749, 0.4639, 0.2693], ["O", 0.1967, 0.3477, 0.7538], ["Si", 0.2132, 0.7837, 0.8304], ["Si", 0.9428, 0.9101, 0.676], ["O", 0.1695, 0.6483, 0.1878], ["Hf", 0.6738, 0.0186, 0.6305], ["Si", 0.0804, 0.1202, 0.7079], ["O", 0.1879, 0.7868, 0.7004], ["O", 0.2959, 0.7385, 0.3393], ["O", 0.9354, 0.1848, 0.9552], ["O", 0.7243, 0.7082, 0.0579], ["O", 0.5982, 0.0854, 0.7609], ["Si", 0.4777, 0.2927, 0.9998], ["O", 0.9891, 0.3785, 0.8552], ["O", 0.5131, 0.5913, 0.8501], ["Si", 0.4927, 0.8982, 0.0261], ["Si", 0.9165, 0.2644, 0.8515], ["O", 0.5424, 0.3925, 0.9253], ["O", 0.9494, 0.6037, 0.2318], ["O", 0.9626, 0.8335, 0.5653], ["Si", 0.3663, 0.2656, 0.4441], ["Si", 0.4508, 0.7172, 0.8476], ["O", 0.2628, 0.9065, 0.8644], ["Si", 0.517, 0.781, 0.6173], ["Si", 0.9774, 0.0075, 0.2958], ["O", 0.0826, 0.7078, 0.3767], ["O", 0.3173, 0.6928, 0.8367], ["O", 0.2746, 0.4088, 0.1504], ["O", 0.1983, 0.8557, 0.5022], ["O", 0.9171, 0.3806, 0.4029], ["O", 0.295, 0.9784, 0.6682], ["O", 0.3451, 0.3003, 0.9698], ["O", 0.0849, 0.0524, 0.3619], ["Si", 0.6648, 0.7762, 0.1619], ["Si", 0.4919, 0.6179, 0.1822], ["O", 0.7492, 0.544, 0.468], ["O", 0.9422, 0.9082, 0.9801], ["O", 0.9615, 0.614, 0.5447], ["O", 0.8994, 0.6836, 0.9319], ["O", 0.6953, 0.3365, 0.4391], ["Si", 0.0751, 0.6106, 0.2795], ["O", 0.5572, 0.966, 0.9319], ["Si", 0.6191, 0.2708, 0.5308], ["Hf", 0.6782, 0.419, 0.7852], ["O", 0.3595, 0.5176, 0.9865], ["Si", 0.7973, 0.6102, 0.9852], ["O", 0.8536, 0.7544, 0.4004], ["Si", 0.8827, 0.4914, 0.1877], ["O", 0.4639, 0.7798, 0.9644], ["O", 0.1581, 0.0246, 0.0429], ["O", 0.4457, 0.5144, 0.2511], ["O", 0.0999, 0.4074, 0.5752], ["Si", 0.1122, 0.4309, 0.8346], ["O", 0.2482, 0.0906, 0.2193], ["O", 0.9454, 0.8282, 0.7783], ["Si", 0.279, 0.0204, 0.797], ["O", 0.2288, 0.8652, 0.1754], ["O", 0.8237, 0.9786, 0.677], ["O", 0.8469, 0.5163, 0.067], ["O", 0.482, 0.325, 0.1298], ["Si", 0.2547, 0.9881, 0.1263], ["O", 0.6771, 0.1452, 0.5374], ["O", 0.8604, 0.9846, 0.3706], ["Hf", 0.0988, 0.5676, 0.6118], ["O", 0.1611, 0.4369, 0.9575], ["O", 0.9579, 0.0829, 0.19], ["Si", 0.7838, 0.4285, 0.3973], ["O", 0.5085, 0.7856, 0.7515], ["O", 0.7239, 0.5275, 0.6793], ["O", 0.3863, 0.6995, 0.1507], ["Si", 0.1875, 0.3159, 0.623], ["O", 0.5858, 0.8892, 0.5805], ["O", 0.1037, 0.7606, 0.9059], ["Si", 0.2006, 0.7332, 0.4368], ["O", 0.6118, 0.3339, 0.6514]]}, "run_times": ["r²SCAN and HSE06 on the channel's crystal in our DFT code (8 atoms): 9 s on 16 vCPUs (AMD EPYC).", "melt, quench and vibrations of the glass with PET-MAD, 6 runs (114 atoms): 2,569 to 2,647 s each on 4 vCPUs (AMD EPYC).", "r²SCAN relaxation of the glass in our DFT code, 6 runs (114 atoms): 123 to 323 s each on 16 vCPUs (AMD EPYC, Intel Xeon).", "levels of the glass in our DFT code, once with HSE06 and twice with dielectric-dependent PBE0, 6 runs (114 atoms): 223 to 369 s each on 16 vCPUs (AMD EPYC, Intel Xeon).", "melt and quench of the insulator on the channel with PET-MAD, 10 runs (240 atoms): 1,076 to 1,495 s each on 16 vCPUs (AMD EPYC).", "r²SCAN relaxation of the stack in our DFT code, 10 runs (240 atoms): 80 to 265 s each on 16 vCPUs (AMD EPYC, Intel Xeon)."]}